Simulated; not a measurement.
{"title": "A matched pair for the selective deposition of Ru: Ru(acac)₃, with AcOH as the inhibitor, on Ru(0001) and on Si₃N₄", "precursor": "Ru(acac)₃ [tris(acetylacetonato)ruthenium]", "inhibitor": "AcOH [acetic acid]", "co-reactant": "H₂ [hydrogen]", "series": ["Selective deposition: each precursor, after AcOH [acetic acid], on two surfaces. The first is bare Ru(0001), and the second is amorphous Si₃N₄ with 4.3 NH₂ and 4.3 NH per nm²", "Selective deposition: Ru(acac)₃ [tris(acetylacetonato)ruthenium], after each inhibitor, on two surfaces. The first is bare Ru(0001), and the second is amorphous Si₃N₄ with 4.3 NH₂ and 4.3 NH per nm²"], "method": "Plane-wave PAW DFT, on periodic slabs. Learned potentials quenched any glass and proposed the poses and paths, and r²SCAN+rVV10 refined the lowest, so it gives the structures, bond lengths and charges. The other functionals' energies are single points on those structures, with hybrids only where the slab has a gap. A lower pose or path may exist, and only a few sorts of first reaction were searched. On a layer those were up to three sorts at what is left of the surface, and one attack on the inhibitor.", "known_errors": "Such calculations failed our test of whether they predict a measured selectivity. A kinetic rule, which we fixed beforehand, turned their energies into a call of growth on one surface, on the other, or with no selectivity. It was right for 22 of 50 published cases (44%), where always saying “no selectivity” is right for 25. Of the 25 selective cases it got 6 and had 3 backwards, and it called 9 of the other 25 selective. Where all the functionals agreed it was right for 19 of 38. On 24 further cases it got 11, as does that same guess. This tests the slabs, the energies and that rule together, and says nothing of any one energy's accuracy. The simpler comparisons of rates that are given here weren't tested themselves, and neither they nor the methods' agreement should be read as a forecast of whether or where a film grows. Each surface is one small, ideal patch, which is taken to stay as it is. A rate is that of the most reactive site that was found, however scarce, so a face with few such sites can seem as reactive as one with many. Steps, grain boundaries, dirt, later reactions, the precursor's decomposition in the gas and the growth of nuclei are left out, so a ratio of first steps' rates isn't a film's selectivity. This method's transition states missed our check against measurements: r²SCAN+rVV10 put 18 of 19, mostly of small molecules on silicon and metals, lower against the gas than experiments do, and was off by 0.38 eV on average (76% of their mean size, or 3.7 decades in a rate at 250 °C), and rev-vdW-DF2 by 0.30 eV (59%). A second check judged r²SCAN+rVV10's mean errors by pass marks that we fixed beforehand. Its measurements are mostly of small molecules, and its desorptions mostly of weakly bound ones, near 200 K. The 55 free-energy barriers to desorption from metals were 22% off, mostly too high, which passes, but is no better than guessing one value for all (rev-vdW-DF2 was 30% off, mostly too low, and misses). Without Au and Ag r²SCAN+rVV10's error is 32%, which would miss. The 31 on bare oxides and graphite were 18% off, which passes (rev-vdW-DF2 was 29% off, and misses). The 20 prefactors of desorption were 1.5 decades off, mostly too high, which only just passes, but is no better than guessing one value for all. The 16 free-energy barriers to a first reaction on metals were 26% off, mostly too low, which misses (rev-vdW-DF2 was 26% off, mostly too low, and misses). The 14 free-energy barriers to a layer's decomposition on metals were 51% off, mostly too high, which misses, and is no better than guessing one value for all (rev-vdW-DF2 was 50% off, and misses). The worst was four times too high, in a perfect layer that left its fragments no free site, and 3 more layers gave no value. The 10 chances that a precursor reacts at a collision were 4.2 decades off, too high in 8, which misses, and is no better than guessing one value for all (rev-vdW-DF2 was 4.0 decades off, too high in 8, and misses). About half of those references are our estimates from the dose that saturates a face, whereas the calculation is for its best site. The 12 chances that H₂ or CH₄ reacts at a collision with a metal were 1.6 decades off, too high in 12, which passes (rev-vdW-DF2 was 1.0 decades off, too high in 10, and passes). The 43 full layers' densities were 27% off, which misses. On metals the outcome was right for 42 of 43 molecules that react on heating, and 18 of 27 that leave whole, which misses. Another 5 of its slowest cases hadn't ended. No rate was checked for a precursor of Mo, Ru or Hf, on a native oxide, or for any precursor on a layer. The Si₃N₄ slab isn't in its lowest form. The values here count from the slab as it was prepared, unless they say otherwise.", "definitions": "Energies are electronic ones, in eV, with no zero-point term. A binding energy, a top and a reaction energy count from the surface and the molecule apart, and are negative where they lie lower. A reaction's top is its highest saddle, or what stands in for one, and its products may lie higher still. Its barrier is that top above the whole molecule's bound state, as it's given. No barrier was searched between that state and the gas or a path's start, so the desorption barrier is taken as the binding's size. A reaction's values are those of the site where its path was followed, and its product may lie lower at another. A table of the fastest reaction's rates takes each method's own fastest at each temperature. But on a layer each reaction's way in from the gas was followed too, and gives the top where it's the harder step. A layer's loss counts from the intact layer, with any co-reactant apart. It's that of one of the better-held molecules, so a weaker one may go sooner, and the last ones later. A method that has no value for it is given r²SCAN+rVV10's in the fates. Those and the uptakes are a freshly dosed layer's, before any co-reactant. A star marks what is bound to the surface, and ·H a molecule or ligand that has taken up a hydrogen.", "rates": {"about": "Rates are by transition-state theory, from each named method's energies on r²SCAN+rVV10's structures, with a value for each temperature. The spread is the range of the methods' logarithms. rev-vdW-DF2 and optB88-vdW are close kin, so their agreement shows little. Gases are ideal, with their translation, rigid rotation, symmetry number and spin. Calculated vibrations are r²SCAN+rVV10's harmonic ones, of the whole molecule and of the surface's light atoms that it engages. A small imaginary one counts as real, and any under 50 cm⁻¹ is raised to that. Estimated vibrations come from a rule of ours, which turns a gas's rigid motions into soft vibrations and is fitted to calculated ones, so their prefactors are only typical ones. On 919 calculated states, most of them outside that fit, it misses the free energy's thermal part by 12% on average (about 13-fold in a rate at 280 °C), and by far more with bulky ligands, so it's shifted to match a like calculated state where there is one. For a bulky precursor that is bonded or reacting on an insulator's layer, that shift instead comes from fits of ours to how tightly its structure is held, made on about 4,000 calculated states. With each face left out in turn, they miss those states' thermal part by 5% on average (about threefold in a rate at 250 °C). They're less sure in the most crowded states, and at a top that is no saddle. On a conductor's layer the same fits are used, and are less sure, since they were made on insulators. They're corrected there by half of their mean miss on the clean face, for that precursor or else for others. Every site is taken to cover 0.2 nm², to match the calculated one, to ignore its neighbours and to trap each molecule that strikes it while it's empty. Desorption follows from that by detailed balance. “At once” marks a constant over kT/h, about 10¹³ s⁻¹, where this theory fails and no spread is given. A reaction's rate is how fast an unreacted site is converted for good, if that were its only reaction. A product can fall back until its by-product leaves, or until a further step uses it up, which is assumed to take a second. Only the time that a site spends unreacted is counted, so a rate can exceed that step's. A layer's group that leaves as a molecule counts as lost only once it's in the gas. An H atom that splits off an arriving molecule on a metal is assumed not to return. The rate includes the wait for a molecule, so it can't exceed the collisions, and methods that all reach that limit may still differ on the barrier. Tunnelling, other conformers and a weakly bound molecule's free gliding are left out, so the spread isn't the whole error. These are single steps on an ideal face, and not rates of growth.", "celsius": [150, 250, 350], "pressures_Pa": {"precursor": 10, "inhibitor": 100, "co-reactant": 100}}, "surfaces": {"Ru(0001)": {"is": "bare Ru(0001)", "work_function_eV": {"r²SCAN+rVV10": 5.14}}, "Si₃N₄": {"is": "amorphous Si₃N₄ with 4.3 NH₂ and 4.3 NH per nm²", "note": "This is one patch of 1.2 nm² of one glass, whose sites differ from each other and from other patches'. Its top has tetrahedra that share an edge, which may be unusually reactive.", "slab's_band_edges_from_the_vacuum_eV": {"r²SCAN+rVV10": {"highest_filled": -4.53, "lowest_empty": -0.76}, "HSE06-D3(BJ)": {"highest_filled": -5.15, "lowest_empty": -0.75}}}}, "precursor_on_the_clean_surfaces": {"Ru(0001)": {"cell": "1.57 nm², 100 atoms before the gas, 3×3 k-points and 540 eV", "doubts": ["Some of these results are doubtful; see the notes after them."], "whole_molecule": {"held_by": "3 bonds between its Ru and the face's Ru, 5 bonds between its O and the face's Ru and 4 bonds between its C and the face's Ru", "shortest_distances_Å": {"its Ru to the face's Ru": 2.56, "its O to the face's Ru": 2.08, "its C to the face's Ru": 2.2}, "its_most_stretched_bond": "Ru–O, by 118%", "bader_charge_of_the_bound_molecule_e": -1.38, "binding_energy_eV": {"r²SCAN+rVV10": -4.89, "rev-vdW-DF2": -4.02, "optB88-vdW": -3.92, "spread": "0.97 eV (20%)"}, "vibrations": "calculated", "desorption": {"log10_prefactor_per_second_at_250_C": 22.9, "log10_rate_constant_per_second": {"r²SCAN+rVV10": [-36.3, -24.9, -17.3], "rev-vdW-DF2": [-26.0, -16.6, -10.3], "optB88-vdW": [-24.7, -15.5, -9.4], "spread": [11.6, 9.4, 7.9]}}}, "fastest_reaction_by_r²SCAN+rVV10_at_250_C": {"equation": "Ru(acac)₃ → C₁₅H₂₀O₆Ru* + H*, by C–H scission", "doubts": ["Some of these results are doubtful; see the notes after them."], "sort": "scission of one of its C–H bonds", "lengths_at_its_top_Å": {"C–H, parting": 1.4}, "bader_charge_of_the_gas's_atoms_at_its_end_e": -1.54, "vibrations": "calculated", "log10_prefactor_per_second_at_250_C": 12.4, "notes_on_the_results": {"doubts": ["By r²SCAN+rVV10 at 250 °C its H could return within a second, so its rate holds only if that H is carried off.", "Its reaction energy is that of a lower form of the product, to which no way was calculated."]}}, "other_reactions": [{"equation": "Ru(acac)₃ → Ru(acac)₂* + acac*", "doubts": ["Some of these results are doubtful; see the notes after them."], "notes_on_the_results": {"doubts": ["At 250 °C its product mostly falls back.", "Its saddle is that of one stage of the reaction, and wasn't joined to the reactants and the product, so a higher one may lie on the way.", "On its path the molecule comes near its periodic image, so the values include that contact."]}}], "notes_on_the_results": {"doubts": ["The bound molecule comes within 2.9 Å of its periodic image, so its energy includes that contact.", "The bound molecule has a bond far longer than in the gas (Ru–O, by 118%), so it's only loosely called whole. Its binding, and the barriers that count from it, are those of a molecule that has already opened or partly come apart."]}}, "Si₃N₄": {"cell": "2.33 nm², 210 atoms before the gas, 1×1 k-points and 540 eV", "doubts": ["Some of these results are doubtful; see the notes after them."], "whole_molecule": {"held_by": "1 hydrogen bond between its O and the face's H", "shortest_distances_Å": {"its O to the face's H": 2.14}, "bader_charge_of_the_bound_molecule_e": -0.03, "binding_energy_eV": {"r²SCAN+rVV10": -1.18, "rev-vdW-DF2": -0.99, "optB88-vdW": -1.36, "HSE06-D3(BJ)": -1.31, "spread": "0.37 eV (31%)"}, "vibrations": "calculated", "desorption": {"log10_prefactor_per_second_at_250_C": 20.3, "log10_rate_constant_per_second": {"r²SCAN+rVV10": [7.5, 10.0, 11.6], "rev-vdW-DF2": [9.8, 11.8, "at once"], "optB88-vdW": [5.4, 8.3, 10.2], "HSE06-D3(BJ)": [5.9, 8.7, 10.5], "spread": [4.4, 3.5, null]}}}, "fastest_reaction_by_r²SCAN+rVV10_at_250_C": {"equation": "N–H* + Ru(acac)₃ → N–Ru(acac)₂* + Hacac", "sort": "exchange of its acac with the face's N–H", "lengths_at_its_top_Å": {"N–H, parting": 1.03, "H–O, forming": 1.74, "Ru–N, forming": 2.65}, "reaction_energy_with_the_by_product_in_the_gas_eV": {"r²SCAN+rVV10": 0.85, "rev-vdW-DF2": 0.79, "optB88-vdW": 0.59, "HSE06-D3(BJ)": 0.57, "spread": "0.28 eV (33%)"}, "the_same_with_the_product_settled_to_a_lower_form_which_the_rates_do_not_use_eV": {"r²SCAN+rVV10": 0.0, "rev-vdW-DF2": -0.03, "optB88-vdW": -0.18, "HSE06-D3(BJ)": -0.25, "spread": "0.25 eV"}, "desorption_barrier_of_the_by_product_eV": {"r²SCAN+rVV10": 1.43, "rev-vdW-DF2": 1.29, "optB88-vdW": 1.54, "HSE06-D3(BJ)": 1.27, "spread": "0.27 eV (19%)"}, "vibrations": "calculated", "log10_prefactor_per_second_at_250_C": 12.7}, "notes_on_the_results": {"doubts": ["D3's coefficients for Ru switch near these structures, by a step of about 0.13 eV for each such atom, so HSE06-D3(BJ)'s values are less sure."]}}}, "inhibitor_on_the_clean_surfaces": {"Ru(0001)": {"cell": "1.01 nm², 64 atoms before the gas, 3×3 k-points and 540 eV", "whole_molecule": {"held_by": "1 bond between its O and the face's Ru", "shortest_distances_Å": {"its O to the face's Ru": 2.15}, "its_most_stretched_bond": "O–H, by 4%", "bader_charge_of_the_bound_molecule_e": -0.04, "binding_energy_eV": {"r²SCAN+rVV10": -1.11, "rev-vdW-DF2": -0.92, "optB88-vdW": -0.95, "spread": "0.19 eV (17%)"}, "vibrations": "calculated", "desorption": {"log10_prefactor_per_second_at_250_C": 16.7, "log10_rate_constant_per_second": {"r²SCAN+rVV10": [4.2, 6.6, 8.2], "rev-vdW-DF2": [6.4, 8.4, 9.7], "optB88-vdW": [6.1, 8.1, 9.5], "spread": [2.2, 1.8, 1.5]}}}, "fastest_reaction_by_r²SCAN+rVV10_at_250_C": {"equation": "AcOH → OAc* + H*, by O–H scission", "doubts": ["Some of these results are doubtful; see the notes after them."], "sort": "scission of its O–H bond", "lengths_at_its_top_Å": {"O–H, parting": 1.25}, "bader_charge_of_the_gas's_atoms_at_its_end_e": -0.89, "vibrations": "calculated and estimated", "log10_prefactor_per_second_at_250_C": 12.8, "notes_on_the_results": {"doubts": ["Its reaction energy is that of a lower form of the product, to which no way was calculated."]}}, "other_reactions": [{"equation": "AcOH → C₂H₃O₂* + H*, by C–H scission", "doubts": ["Some of these results are doubtful; see the notes after them."], "notes_on_the_results": {"doubts": ["Its reaction energy is that of a lower form of the product, to which no way was calculated."]}}]}, "Si₃N₄": {"cell": "1.16 nm², 105 atoms before the gas, 1×1 k-points and 540 eV", "whole_molecule": {"held_by": "1 hydrogen bond between its H and the face's N and 2 hydrogen bonds between its O and the face's H", "shortest_distances_Å": {"its H to the face's N": 1.56, "its O to the face's H": 1.89}, "its_most_stretched_bond": "O–H, by 8%", "bader_charge_of_the_bound_molecule_e": -0.1, "binding_energy_eV": {"r²SCAN+rVV10": -1.02, "rev-vdW-DF2": -0.93, "optB88-vdW": -1.04, "HSE06-D3(BJ)": -1.05, "ωB97M-V": -0.95, "spread": "0.12 eV (12%)"}, "vibrations": "calculated", "desorption": {"log10_prefactor_per_second_at_250_C": 18.2, "log10_rate_constant_per_second": {"r²SCAN+rVV10": [6.9, 9.0, 10.5], "rev-vdW-DF2": [7.9, 9.9, 11.2], "optB88-vdW": [6.6, 8.9, 10.3], "HSE06-D3(BJ)": [6.5, 8.8, 10.3], "ωB97M-V": [7.8, 9.8, 11.1], "spread": [1.4, 1.1, 0.9]}}}, "fastest_reaction_by_r²SCAN+rVV10_at_250_C": {"equation": "NH₂* + AcOH → OAc* + NH₃", "doubts": ["Some of these results are doubtful; see the notes after them."], "sort": "condensation of its O–H with the face's N–H group", "lengths_at_its_top_Å": {"O–H, parting": 1.55, "H–N, forming": 1.07, "Si–O, forming": 2.17}, "reaction_energy_with_the_by_product_in_the_gas_eV": {"r²SCAN+rVV10": -0.68, "rev-vdW-DF2": -0.58, "optB88-vdW": -0.68, "HSE06-D3(BJ)": -0.63, "ωB97M-V": -0.69, "spread": "0.11 eV (16%)"}, "desorption_barrier_of_the_by_product_eV": {"r²SCAN+rVV10": 0.33, "rev-vdW-DF2": 0.28, "optB88-vdW": 0.34, "HSE06-D3(BJ)": 0.29, "ωB97M-V": 0.34, "spread": "0.06 eV (18%)"}, "vibrations": "calculated and estimated", "log10_prefactor_per_second_at_250_C": 13.3, "notes_on_the_results": {"doubts": ["Its top has no imaginary vibration among the atoms that were moved, so it's very flat, or needs more of the face to move."]}}, "other_reactions": [{"equation": "AcOH → OAc* + H*, by O–H scission, opening one of the face's Si–N bonds", "notes_on_the_results": {"doubts": ["At 250 °C its product mostly falls back."]}}]}}, "inhibitor_layers": {"Ru(0001)": {"form": "a layer of C₂H₃O₂ from AcOH, held by O–Ru bonds (AcOH → C₂H₃O₂* + ½ H₂)", "molecules_in_the_cell": 12, "molecules_per_nm2": 7.6, "height_Å": 4.6, "bonds_to_the_face": {"O–Ru": {"for_each_molecule": 2.0, "mean_Å": 2.08}}, "share_of_the_face_hidden_from_above": 0.99, "widest_opening_from_above_Å": 0.4, "widest_opening_with_one_missing_Å": 2.1, "energy_of_adding_the_first_eV": {"r²SCAN+rVV10": -1.55, "rev-vdW-DF2": -1.35, "optB88-vdW": -1.44, "spread": "0.20 eV (13%)"}, "loss_by_heat": {"equation": "C₂H₃O₂* → C₂H₃O* + O*", "doubts": ["An acid's layer on a metal may also decompose by C–H scission, which wasn't searched, and so may go far sooner than this.", "Some of these results are doubtful; see the notes after them."], "reaction_energy_eV": {"r²SCAN+rVV10": 2.07, "rev-vdW-DF2": 2.01, "optB88-vdW": 2.04, "spread": "0.06 eV (3%)"}, "vibrations": "calculated and estimated", "log10_rate_of_crossing_its_top_per_molecule_per_second": {"r²SCAN+rVV10": [-19.1, -12.9, -8.7], "rev-vdW-DF2": [-18.3, -12.3, -8.2], "optB88-vdW": [-19.3, -13.0, -8.8], "spread": [1.0, 0.7, 0.6]}, "notes_on_the_results": {"doubts": ["By r²SCAN+rVV10 at 250 °C its product mostly falls back, so its rate of crossing is an upper limit on its decomposing by this path.", "In C₂H₃O₂* → C₂H₃O* + O* nothing was followed to the gas. Its products lie where the path ended, which may be far above their lowest places. So the molecule may decompose nearly as fast as it crosses that top."]}}, "loss_by_H₂": {"equation": "C₂H₃O₂* + H₂ → AcOH + H*", "doubts": ["Some of these results are doubtful; see the notes after them."], "reaction_energy_with_the_by_product_in_the_gas_eV": {"r²SCAN+rVV10": 1.78, "rev-vdW-DF2": 1.55, "optB88-vdW": 1.76, "spread": "0.23 eV (13%)"}, "vibrations": "calculated", "notes_on_the_results": {"doubts": ["This is of H₂'s binding. The face has rearranged under the bound molecule, in that 1 of its Ru–O bonds parted. The binding includes that, and no barrier to it was searched for."]}}}, "Si₃N₄": {"form": "a layer of C₂H₃O₂ from AcOH, held by O–Si bonds, in place of some of the face's NH₂ (AcOH + NH₂* → C₂H₃O₂* + NH₃)", "molecules_in_the_cell": 5, "molecules_per_nm2": 4.3, "height_Å": 2.9, "bonds_to_the_face": {"O–Si": {"for_each_molecule": 1.0, "mean_Å": 1.67}}, "hydrogen_bonds": {"the face's N–H to its O": {"for_each_molecule": 0.6, "mean_Å": 2.16}}, "share_of_the_face_hidden_from_above": 0.73, "widest_opening_from_above_Å": 3.4, "widest_opening_with_one_missing_Å": 3.4, "face's_protons_left_in_the_cell": {"N–H": 5}, "energy_of_adding_the_first_eV": {"r²SCAN+rVV10": -0.74, "rev-vdW-DF2": -0.68, "optB88-vdW": -0.79, "HSE06-D3(BJ)": -0.7, "ωB97M-V": -0.77, "spread": "0.11 eV (15%)"}, "loss_by_heat": {"equation": "C₂H₃O₂* + H* → AcOH", "doubts": ["Some of these results are doubtful; see the notes after them."], "note": "In r²SCAN+rVV10 its top is crossed far faster than this, and the rate is set by the escape of what leaves.", "reaction_energy_with_the_by_product_adsorbed_eV": {"r²SCAN+rVV10": 1.95, "rev-vdW-DF2": 1.85, "optB88-vdW": 1.94, "HSE06-D3(BJ)": 1.97, "ωB97M-V": 2.05, "spread": "0.20 eV (10%)"}, "reaction_energy_with_the_by_product_in_the_gas_eV": {"r²SCAN+rVV10": 4.13, "rev-vdW-DF2": 3.84, "optB88-vdW": 4.05, "HSE06-D3(BJ)": 4.16, "ωB97M-V": 4.24, "spread": "0.40 eV (10%)"}, "vibrations": "calculated", "log10_rate_per_molecule_per_second": {"r²SCAN+rVV10": [-30.1, -20.9, -14.6], "rev-vdW-DF2": [-26.7, -18.1, -12.3], "optB88-vdW": [-29.2, -20.1, -14.0], "HSE06-D3(BJ)": [-30.4, -21.1, -14.9], "ωB97M-V": [-31.4, -21.9, -15.5], "spread": [4.7, 3.8, 3.2]}, "notes_on_the_results": {"doubts": ["One of its bonds parts where no saddle was located, so its saddle is that of another stage.", "Its saddle is very loose, or another motion's.", "The layer is crowded, in that its weakest molecule gains 0.3 eV less than a lone one in r²SCAN+rVV10. Any one molecule's loss can relieve that, so a fast loss may only thin the layer."]}}, "loss_by_H₂": {"equation": "C₂H₃O₂* + H₂ → AcOH + H*", "doubts": ["Some of these results are doubtful; see the notes after them."], "reaction_energy_with_the_by_product_in_the_gas_eV": {"r²SCAN+rVV10": 1.1, "rev-vdW-DF2": 0.97, "optB88-vdW": 1.14, "HSE06-D3(BJ)": 0.94, "ωB97M-V": 1.13, "spread": "0.20 eV (18%)"}, "vibrations": "calculated", "notes_on_the_results": {"doubts": ["The layer is crowded, in that its weakest molecule gains 0.3 eV less than a lone one in r²SCAN+rVV10. Any one molecule's loss can relieve that, so a fast loss may only thin the layer."]}}}}, "precursor_on_a_full_layer": {"Ru(0001)": {"cell": "1.57 nm², with 184 atoms in the slab and its layer, 2×2 k-points and a cutoff of 540 eV", "whole_molecule": {"held_by": "no bond or hydrogen bond, going by distances", "shortest_distances_Å": {"its H to an inhibitor's H": 2.18}, "height_of_its_Ru_above_the_undisturbed_layer's_highest_heavy_atom_Å": 4.6, "bader_charge_of_the_bound_molecule_e": -0.16, "binding_energy_eV": {"r²SCAN+rVV10": -0.62, "rev-vdW-DF2": -0.57, "optB88-vdW": -0.87, "spread": "0.30 eV (48%)"}, "vibrations": "estimated", "desorption": {"log10_rate_constant_per_second": {"r²SCAN+rVV10": ["at once", "at once", "at once"], "rev-vdW-DF2": ["at once", "at once", "at once"], "optB88-vdW": [10.5, 12.3, "at once"]}}}, "fastest_reaction_by_r²SCAN+rVV10_at_250_C": {"equation": "Ru(acac)₃ → C₁₅H₂₀O₆Ru* + H*, by C–H scission", "doubts": ["Its way in between the inhibitors wasn't followed all the way from the gas, and may have a higher point.", "Some of these results are doubtful; see the notes after them."], "sort": "scission of one of its C–H bonds", "lengths_at_its_top_Å": {"C–H, parting": 1.69}, "reaction_energy_eV": {"r²SCAN+rVV10": 0.81, "rev-vdW-DF2": 0.9, "optB88-vdW": 0.63, "spread": "0.27 eV (33%)"}, "vibrations": "estimated", "log10_prefactor_per_second_at_250_C": 10.2, "notes_on_the_results": {"doubts": ["Its product has a RuC₁₅H₂₀O₆ with no bond to the face or the layer. Whether that would stay wasn't calculated.", "The search moved inhibitors by up to 2.0 Å across the face, and the energies include that. No barrier to those moves was calculated, so the layer may block more than this shows."]}}}, "Si₃N₄": {"cell": "1.16 nm², with 125 atoms in the slab and its layer, 1×1 k-points and a cutoff of 540 eV", "doubts": ["Some of these results are doubtful; see the notes after them."], "whole_molecule": {"held_by": "no bond or hydrogen bond, going by distances", "shortest_distances_Å": {"its H to an inhibitor's O": 2.35}, "height_of_its_Ru_above_the_undisturbed_layer's_highest_heavy_atom_Å": 2.8, "bader_charge_of_the_bound_molecule_e": 0.0, "binding_energy_eV": {"r²SCAN+rVV10": -0.97, "rev-vdW-DF2": -0.88, "optB88-vdW": -1.3, "HSE06-D3(BJ)": -1.04, "spread": "0.42 eV (43%)"}, "vibrations": "estimated", "desorption": {"log10_prefactor_per_second_at_250_C": 19.3, "log10_rate_constant_per_second": {"r²SCAN+rVV10": [9.0, 11.0, 12.3], "rev-vdW-DF2": [10.2, 11.9, 13.1], "optB88-vdW": [5.2, 7.9, 9.7], "HSE06-D3(BJ)": [8.2, 10.4, 11.8], "spread": [5.0, 4.0, 3.4]}}}, "notes_on_the_results": {"doubts": ["The bound precursor comes within 2.7 Å of its periodic image, so its energy includes that contact."]}}}, "precursor_on_a_layer_with_one_molecule_missing": {"Ru(0001)": {"cell": "1.57 nm², with 177 atoms in the slab and its layer, 2×2 k-points and a cutoff of 540 eV", "whole_molecule": {"held_by": "no bond or hydrogen bond, going by distances", "shortest_distances_Å": {"its H to the face's Ru": 2.71}, "height_of_its_Ru_above_the_undisturbed_layer's_highest_heavy_atom_Å": 3.2, "bader_charge_of_the_bound_molecule_e": -0.15, "binding_energy_eV": {"r²SCAN+rVV10": -1.12, "rev-vdW-DF2": -0.94, "optB88-vdW": -1.38, "spread": "0.44 eV (39%)"}, "vibrations": "estimated", "desorption": {"log10_prefactor_per_second_at_250_C": 19.6, "log10_rate_constant_per_second": {"r²SCAN+rVV10": [7.5, 9.9, 11.4], "rev-vdW-DF2": [9.8, 11.7, 12.9], "optB88-vdW": [4.5, 7.4, 9.3], "spread": [5.3, 4.3, 3.6]}}}, "fastest_reaction_by_r²SCAN+rVV10_at_250_C": {"equation": "Ru(acac)₃ → C₁₅H₂₀O₆Ru* + H*, by C–H scission", "doubts": ["Some of these results are doubtful; see the notes after them."], "sort": "scission of one of its C–H bonds", "lengths_at_its_top_Å": {"C–H, parting": 1.64}, "reaction_energy_eV": {"r²SCAN+rVV10": -0.28, "rev-vdW-DF2": 0.16, "optB88-vdW": -0.14, "spread": "0.44 eV (157%)"}, "vibrations": "estimated", "log10_prefactor_per_second_at_250_C": 9.8, "notes_on_the_results": {"doubts": ["By r²SCAN+rVV10 at 250 °C its H could return within a second, so its rate holds only if that H is carried off."]}}}, "Si₃N₄": {"cell": "1.16 nm², with 121 atoms in the slab and its layer, 1×1 k-points and a cutoff of 540 eV", "doubts": ["Some of these results are doubtful; see the notes after them."], "whole_molecule": {"held_by": "no bond or hydrogen bond, going by distances", "shortest_distances_Å": {"its H to the face's N": 2.36}, "height_of_its_Ru_above_the_undisturbed_layer's_highest_heavy_atom_Å": 2.1, "bader_charge_of_the_bound_molecule_e": 0.0, "binding_energy_eV": {"r²SCAN+rVV10": -1.18, "rev-vdW-DF2": -1.06, "optB88-vdW": -1.55, "HSE06-D3(BJ)": -1.22, "spread": "0.49 eV (42%)"}, "vibrations": "estimated", "desorption": {"log10_prefactor_per_second_at_250_C": 19.3, "log10_rate_constant_per_second": {"r²SCAN+rVV10": [6.6, 9.0, 10.6], "rev-vdW-DF2": [8.0, 10.2, 11.6], "optB88-vdW": [2.1, 5.4, 7.6], "HSE06-D3(BJ)": [6.0, 8.6, 10.3], "spread": [5.9, 4.8, 4.0]}}}, "other_reactions": [{"equation": "[C₂H₃O₂]* + Ru(acac)₃ → acac* + [C₂H₃O₂]Ru(acac)₂, where the inhibitor's group is in square brackets", "doubts": ["Some of these results are doubtful; see the notes after them."], "r²SCAN+rVV10": {"reaction_energy_with_the_by_product_in_the_gas_eV": 0.62}, "notes_on_the_results": {"doubts": ["The surface without what leaves was built afresh from the undisturbed layer, which gave a lower form than the search's own. No path to that form was searched."]}}], "notes_on_the_results": {"doubts": ["D3's coefficients for Ru switch near these structures, by a step of about 0.14 eV for each such atom, so HSE06-D3(BJ)'s values are less sure."]}}}, "comparison": {"about": "These are calculated steps on ideal slabs, and no forecast of whether or where a film grows, even where the methods agree. A rule that we built on such steps called 22 of 50 published cases of selective deposition rightly (44%), where always saying “no selectivity” gets 25. What follows comes from the same states as the rates above. The precursor's uptake is how often an empty site gains it for at least a second. Where the bound molecule stays that long, every collision is assumed to count, less any that a calculated saddle before that state turns back. Otherwise it's the collisions times the chance of its likeliest reaction that leaves its central atom there. It has a range where a product can fall back or carry that atom off, or where the whole molecule, if it ignored its neighbours, would fill most sites but leaves within a second, as the further step that uses that state up takes a second or no time. Where r²SCAN+rVV10 has a by-product leave within that second, its calculated exit is the further step, and gives no range. By our own criterion the inhibitor stays where a lone molecule takes the layer's form within 100 s at 100 Pa, and then can't return to the gas within a second. A form that loses an H to a metal, or an acidic one to a bare metallic nitride's N or a metal's adsorbed O (whose hop to the metal is assumed), stays instead unless it's over 0.2 eV uphill in free energy, with that H adsorbed or gone as H₂ at 0.1 Pa, and always where we lack the H's energy. The layer is then taken to be complete, unless heat removes one of its molecules, or takes one over the top of a scission on a metal (other than a β hydrogen's), within a second, which may only thin it, and the precursor then has no rate. Nor has it where a form that wouldn't last crosses such a top, or loses one of two fragments other than H, sooner than it returns to the gas. Otherwise, where no form stays the surface is taken to be clean, though a few molecules may still break there, and where only another form does, whose layer wasn't calculated, the precursor has no rate. A layer is full by our own cut-off on what a further molecule gains, and a missing molecule's site is as it was before the inhibitor came. Further bonds, cross-links and reactions of a molecule's leftover ligands are left out, and only a few sorts of loss were searched. A form that has given off a by-product is assumed not to return, though on a hydroxylated oxide it might, by taking a neighbouring OH's proton.", "the_inhibitor's_fate": {"Ru(0001)": {"note": "These leave out a possible way of decomposing, which wasn't searched.", "r²SCAN+rVV10": ["stays", "stays", "stays"], "rev-vdW-DF2": ["stays", "stays", "stays"], "optB88-vdW": ["stays", "stays", "stays"]}, "Si₃N₄": {"r²SCAN+rVV10": ["stays", "stays", "stays"], "rev-vdW-DF2": ["stays", "stays", "stays"], "optB88-vdW": ["stays", "stays", "stays"], "HSE06-D3(BJ)": ["stays", "stays", "stays"], "ωB97M-V": ["stays", "stays", "stays"]}}, "log10_of_the_precursor's_uptake_on_Ru(0001)_over_that_on_Si₃N₄": {"without the inhibitor": {"r²SCAN+rVV10": [14.2, 13.0, 12.1], "rev-vdW-DF2": [16.0, 14.4, 13.3], "optB88-vdW": [10.5, 10.0, 9.6], "spread": [5.5, 4.4, 3.7]}}, "at_250_C": {"the inhibitor": "By r²SCAN+rVV10, on Ru(0001) the inhibitor stays, and on Si₃N₄ it stays. On Ru(0001) the layer may decompose far sooner than calculated, by a scission that wasn't searched. The film's own surface is like Ru(0001), so in this model further doses of the inhibitor would fare on the film as they do there.", "without the inhibitor": "By r²SCAN+rVV10, on Ru(0001) the precursor binds by 4.9 eV and stays, and is assumed to be taken up at every collision, which is an upper limit, as any barrier on its way in is left out. On Ru(0001) its bound state already has a bond far longer than in the gas, and so is partly reacted. On Si₃N₄ the precursor is taken up by reacting (N–H* + Ru(acac)₃ → N–Ru(acac)₂* + Hacac), at about 10^-9 s⁻¹. Its calculated uptake is at least tenfold faster on Ru(0001) by all 3 methods."}}}